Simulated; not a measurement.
{"formula": "Fe2Ni3Rh", "space_group": "Cmmm", "property": "electric field gradients and quadrupole couplings", "method": {"name": "r²SCAN", "program": "our DFT code", "known_error": "In our tests on 74 crystals, none a known magnet or with a U, 83 quadrupole couplings lay typically 10% from the measured ones, but small ones can be far off, and in four salts with nearly degenerate d orbitals Fe's Mössbauer splittings were mostly 1.6 to 3 times too large."}, "notes": ["The gradients are for atoms at rest. Vzz is the tensor's principal value of largest size. A coupling is the size of eQVzz/h, for the isotope's tabulated quadrupole moment Q (Stone, IAEA, INDC(NDS)-0833, 2021). A site's number counts its element's sites in the structure's order.", "The gradients are those of the magnetic state, whose order, uneven filling of the orbitals or slight distortion can give a site a gradient or an asymmetry that the structure's symmetry forbids. Where it makes a site's atoms differ, the largest is given. An NQR line leaves out the hyperfine field of that order, which would split it.", "The remaining notes are on the crystal's structure and ground state.", "r²SCAN puts the magnetic metals Cr, Fe and Co too low in energy beside many of their compounds, so one that has been made can seem unstable, most of all where that element is among its competing phases.", "r²SCAN can give a metal moments that are too large, or that the real one lacks, and can choose the wrong order."], "caution": "Some of these results are doubtful; see the notes after them.", "structure": {"cell": {"a": 3.609, "b": 10.78, "c": 3.601}, "sites": [["Fe", "4i", 0, 0.3343, 0], ["Ni", "2c", 0.5, 0, 0.5], ["Ni", "4j", 0, 0.1687, 0.5], ["Rh", "2a", 0, 0, 0]], "relaxed_in": "r²SCAN", "starting_structure": "a calculated one from the Alexandria database"}, "values": {"sites": {"Fe": {"Vzz_1e21_V_per_m2": 2.83, "asymmetry": 0.24}, "Ni1": {"Vzz_1e21_V_per_m2": -2.59, "asymmetry": 0.8, "Vzz_axis": "along c", "isotope": "61Ni", "quadrupole_coupling_size_MHz": 10.1, "highest_NQR_line_MHz": 5.58}, "Ni2": {"Vzz_1e21_V_per_m2": -2.82, "asymmetry": 0.2, "Vzz_axis": "along c", "isotope": "61Ni", "quadrupole_coupling_size_MHz": 11.1, "highest_NQR_line_MHz": 5.56}, "Rh": {"Vzz_1e21_V_per_m2": -0.77, "asymmetry": 0.01}}}, "ground_state": {"method": "r²SCAN", "program": "our DFT code", "energy_above_hull_meV_per_atom": 48, "magnetic_order": "ferromagnetic"}, "notes_on_the_results": {"notes": ["By Löwdin's projections, Ni1's d orbitals hold 8.77 electrons, and dxy + dx²−y² − (dxz + dyz)/2 − dz² is −0.03, with z along the axis of Vzz; Ni2's d orbitals hold 8.79 electrons, and dxy + dx²−y² − (dxz + dyz)/2 − dz² is −0.06, with z along the axis of Vzz. These counts move charge from anions to cations, so they compare only between sites with like neighbours, and to about 0.03 electron. A positive imbalance makes Vzz more positive, but uneven p orbitals, which aren't counted, often outweigh it.", "The gradient at Ni1 and Ni2 is less sure than the known error says. In our repeats of gradients over 0.3 × 10²¹ V/m² that passed our other checks, our DFT code's and VASP's sizes differed by over a quarter at 17 of 48 sites of Ni and 12 of 44 of Ir, against 4% of all others.", "At Fe and Rh, a coarser mesh of k-points may change the gradient by up to a quarter, or by 0.04 × 10²¹ V/m² where it is small.", "The remaining notes are on the crystal's structure and ground state.", "The ground state leaves out spin–orbit coupling, which is strong on Rh, and can change or remove the moments, and with them the order and any gap."]}, "run_times": {"this_property": ["Our DFT code, r²SCAN single point with electric field gradients, 2 runs (6 atoms, spin-polarised): 63 s (2,700 k-points) and 89 s (5,760 k-points) on 16 vCPUs (AMD EPYC).", "Our DFT code, r²SCAN single point (6 atoms, 1,344 k-points, spin-polarised): 2.1 min on 4 vCPUs (AMD EPYC).", "Together these used 49 vCPU-minutes."]}}